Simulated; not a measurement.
{"formula": "CsKCd2F6", "space_group": "P4/mmm", "property": "orbital make-up of the electronic states", "method": {"name": "r²SCAN, with Löwdin's projections of the states", "program": "our DFT code", "known_error": "In our tests on 61 crystals, our DFT code and VASP agreed within 0.05 eV on a centre and 1 point on a share nine times in ten, but another choice of orbitals often changes a share by 10 to 60% of itself, and typically moves a centre by 0.1 eV, or by 0.3 for an early metal's d and 0.7 for a metal's p."}, "notes": ["Our DFT code projects the states on free atoms' orbitals, made orthogonal by Löwdin's method, and our own script averages over energy, so counts and shares are approximate.", "A shell's centre is the mean energy of the middle 80% of its filled states, over all its element's atoms, and its marks are the means around their 10% and 90% points. Its count includes its share of the bonds, so a formally empty shell has one too.", "What a shell has below the lowest energy that is counted, as in the 2s bands of N, O and F, is left out, so its count can be short.", "In our tests against measurement (in arXiv:1505.05245 and arXiv:2007.11150), r²SCAN put the d states of Zn and Cd 1.6 to 3.2 eV too high.", "The shares of the highest filled and the lowest empty state are means over any states that are degenerate with them. Those within 0.3 eV can differ, since a flatter band nearby can outweigh that state.", "The empty d shell of Cs isn't projected on, so the other atoms' shares take in part of that weight.", "These states are calculated without spin–orbit coupling, which would split Cs 5p.", "The remaining notes are on the crystal's structure and ground state.", "The gap of a halide in r²SCAN is typically 25 to 35% too narrow, by our tests."], "caution": "Some of these results are doubtful; see the notes after them.", "structure": {"cell": {"a": 4.429, "c": 8.852}, "sites": [["Cs", "1a", 0, 0, 0], ["K", "1b", 0, 0, 0.5], ["Cd", "2h", 0.5, 0.5, 0.2532], ["F", "1c", 0.5, 0.5, 0], ["F", "1d", 0.5, 0.5, 0.5], ["F", "4i", 0, 0.5, 0.2613]], "relaxed_in": "r²SCAN", "starting_structure": "a calculated one, made by putting other elements into a structure from the Materials Project or the Crystallography Open Database and relaxing it with the learned potential PET-OMat"}, "values": {"filled_shells": {"Cs 5p": {"electrons_per_atom": 6.0, "centre_eV": -5.54, "lower_mark_eV": -6.0, "upper_mark_eV": -4.3}, "K 3p": {"electrons_per_atom": 6.0, "centre_eV": -11.03, "lower_mark_eV": -11.1, "upper_mark_eV": -11.0}, "Cd 4d": {"electrons_per_atom": 9.9, "centre_eV": -5.24, "lower_mark_eV": -6.1, "upper_mark_eV": -2.7}, "F 2p": {"electrons_per_atom": 5.8, "centre_eV": -1.97, "lower_mark_eV": -4.4, "upper_mark_eV": -1.2}}, "shares_within_0.3_eV_of_the_valence_band_top_percent": {"F 2p": 74, "Cd 4d": 26, "the rest": 1}, "shares_within_0.3_eV_of_the_conduction_band_bottom_percent": {"F 2p": 2, "the rest": 98}, "shares_of_the_highest_filled_state_percent": {"F 2p": 74, "Cd 4d": 26}, "shares_of_the_lowest_empty_state_percent": {"the rest": 100}}, "ground_state": {"method": "r²SCAN", "program": "our DFT code", "energy_above_hull_meV_per_atom": 12, "magnetic_order": "none"}, "notes_on_the_results": {"notes": ["Energies are from the valence-band top, and states are counted down to −12 eV, or −17 for Cs 5p, K 3p and Cd 4d. A shell may have gaps between its marks, so its centre is a mean and needn't be a level. Weight in a distant band can pull a mark far out, and the centre too.", "The highest energy at which Cs 5p holds most of the states is −5.72 eV, with no empty range between that and the next filled states. The highest energy at which K 3p holds most of the states is −10.97 eV, and the next band begins 4.55 eV above that.", "The rest of the states lies in shells that aren't named, such as most elements' outer s, or in no orbital, as between the atoms. At the conduction-band bottom it is so large that the named shells are a poor description. Most metals' empty p shells aren't projected on, so their neighbours' counts and shares take in part of that weight."]}, "run_times": {"this_property": ["Our DFT code, r²SCAN single point with density of states (10 atoms, 108 k-points, 1,183-point k-mesh for the density of states): 9 s on 16 vCPUs (Intel Xeon)."]}}